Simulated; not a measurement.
{"material": "amorphous SiO₂/largely crystalline HfO₂ with an oxide layer of 50% Dy and 50% Ge", "family": "dipole layers between amorphous silica and largely crystalline hafnia", "design": {"dopant": "Ge", "codopant": "Dy", "share": 50}, "added_cations_1e14_per_cm2": {"Dy": 3.63, "Ge": 3.63}, "method": "Learned potentials made this structure. NEP89 quenched the two films, and PET-MAD relaxed them, and then, with every mass set to 25 u, melted the middle of the stack at 5000 K, held it at 3200 K for 4.5 ps, cooled it to 1400 K in 9 ps and then to 100 K, and relaxed it. r²SCAN in our DFT code at 500 eV (PAW, Γ point, dipole correction) then relaxed it for up to 12 steps, towards 0.12 eV/Å. Atoms tagged 0 stayed where the potentials put them, and those tagged 2 moved as one body. The undoped stacks' and crystalline oxides' values were calculated beforehand in our DFT code, with the same PAW files. A threshold shift is the vacuum step of a blank, which is the same stack with a layer of HfO₂, less this stack's. The learned potential is poor for open 4f shells, so it melted Y in place of Dy, and only the DFT relaxation tells the two apart. There Dy is trivalent, with its 4f electrons held in the core, so their levels are left out of the gap.", "check_against_measurements": "This method missed its check: for six elements, differences between mean shifts were 0.32 V off, where 0.25 was allowed and predicting no change gives 0.44. That supports a large change's direction, and not its size. The other quantities are unchecked. Measured with Dy alone, in other stacks: about −0.25 V from a 1 nm cap, of which an unknown share reached the interface (Van Elshocht et al., Journal of Vacuum Science and Technology B 27, 209, 2009). No measured shift was compared for Ge.", "limits": "There is no silicon channel, gate metal or fixed charge, and the layer was put at the interface by hand. The potentials have no explicit long-range electrostatics. PET-MAD's energies favour large dipoles more than r²SCAN's do, so it probably exaggerates differences between layers. The slab's free faces can set its gap. The melt's height is fixed by an assumed volume for each oxide, which the added thickness mostly repeats.", "note": "This is one small glass. Its step scatters from glass to glass by 0.6 to 1.2 V, depending on the layer, so only the mean of many is a prediction. A state's shares are as our DFT code divides it among the atoms, and another division would give other shares.", "caution": "Some of these results are doubtful; see the notes after them.", "zero_of_the_shifts": "The blank only adds HfO₂ to HfO₂, which should shift nothing, yet its vacuum step lies 0.26 ± 0.05 V from that of the stack with no layer, for an unknown cause. So the zero of these shifts is unsure by about that much, and those from the blank were mostly more negative than the measured ones. This layer's mean shift is negative from the blank and positive from the stack with no layer, so the calculation doesn't show which way it moves a threshold.", "threshold_shift_of_all_cells_V": {"mean": -0.188, "standard_error": 0.068, "cells": 127, "mean_from_the_stack_with_no_layer": 0.074}, "r2SCAN": {"vacuum_step_hafnia_less_silica_eV": -0.441, "slab_gap_eV": 3.812, "highest_filled_state_shares": {"O": 0.93, "Si": 0.0, "Hf": 0.06, "Ge": 0.0, "Dy": 0.0}, "lowest_empty_state_shares": {"O": 0.64, "Si": 0.03, "Hf": 0.1, "Ge": 0.18, "Dy": 0.05}, "threshold_shift_V": -1.249, "largest_force_left_eV_per_angstrom": 0.084, "dopants": {"Dy": {"effective_coordination_number": 4.67, "oxygen_bond_angstrom": 2.229, "share_of_its_oxygens_on_Si": 0.33, "share_of_its_oxygens_on_Hf": 0.44}, "Ge": {"effective_coordination_number": 4.11, "oxygen_bond_angstrom": 1.773, "share_of_its_oxygens_on_Si": 0.13, "share_of_its_oxygens_on_Hf": 0.6}}, "Si_O_Si_bridges": 44, "oxygens_on_one_Si": 8, "O_O_bonds": 0}, "structure_from_the_learned_potentials": {"cell_angstrom": [10.5, 10.5, 29.0], "elements": "O O O O O O O O O Si O O Si Si O Si Si Si O O O O O O O Si O O O O O Si O O O O O O O O O O Si Si Si O Si O O O Si O O O Si Si O O Si Si Si O Si O Si Si O O Si O Si Si O Hf O O O O O O O Hf Hf O O O Hf Hf O Hf O O O Hf Hf O Hf O O O Hf O O O O O O Hf O O O O Hf O O Hf O Hf Hf O O O O Hf O Hf O O O O O Hf O Hf Hf O Hf Hf O Hf O Hf O O Ge Dy O O Ge Ge O O O O O Dy Dy O O O Ge O O O O Dy", "tags": "1001000100101011101011011101100011011110001100100000001011101111101100002221211212211121211222111111121212112122211111221221121112222212212221221111111111111111111111", "positions_angstrom": [[2.623, 1.825, 10.263], [7.977, 2.748, 6.795], [0.426, 9.484, 7.378], [3.156, 2.849, 15.464], [2.584, 2.646, 5.668], [4.185, 0.449, 6.129], [9.515, 9.741, 5.191], [1.853, 5.852, 9.912], [2.039, 4.202, 7.694], [7.746, 1.691, 7.991], [9.502, 9.447, 11.988], [6.371, 1.012, 7.534], [2.062, 0.621, 9.312], [0.568, 9.525, 5.751], [9.936, 4.168, 12.053], [5.266, 4.946, 9.541], [1.693, 6.102, 11.516], [9.56, 9.828, 8.165], [4.95, 0.759, 9.941], [1.297, 8.131, 5.254], [8.661, 5.836, 10.132], [2.931, 9.765, 9.406], [8.597, 4.931, 5.554], [8.177, 5.969, 12.657], [7.674, 2.214, 9.545], [4.196, 2.08, 10.524], [0.085, 3.268, 6.166], [7.285, 7.996, 11.214], [5.56, 6.001, 10.757], [8.351, 9.051, 7.41], [9.152, 0.88, 7.995], [5.559, 10.349, 6.787], [4.267, 2.14, 12.165], [0.158, 6.607, 11.7], [2.138, 6.81, 7.43], [0.607, 0.255, 9.93], [9.202, 9.127, 9.592], [9.458, 1.448, 11.538], [1.955, 4.692, 12.296], [9.245, 4.48, 8.138], [2.243, 1.184, 7.82], [7.773, 6.522, 7.505], [9.324, 5.638, 11.625], [3.622, 7.49, 13.54], [9.147, 3.828, 6.629], [1.614, 5.299, 5.371], [0.712, 3.956, 13.091], [8.038, 7.598, 5.168], [1.598, 0.23, 5.418], [6.657, 4.666, 8.765], [1.607, 3.85, 6.176], [4.051, 5.562, 8.688], [10.165, 6.702, 6.534], [6.602, 9.758, 5.647], [7.904, 1.581, 11.023], [1.216, 6.734, 6.094], [0.515, 4.735, 14.507], [3.756, 4.882, 17.555], [4.548, 9.727, 9.462], [2.69, 1.112, 6.251], [5.748, 7.502, 11.341], [2.738, 7.158, 12.192], [8.293, 9.203, 10.926], [4.896, 8.606, 10.544], [0.008, 0.163, 11.474], [8.066, 5.465, 8.685], [4.781, 3.479, 10.043], [7.367, 0.043, 10.94], [8.619, 6.443, 6.132], [5.19, 9.317, 8.019], [2.451, 5.576, 8.442], [8.099, 9.102, 5.798], [5.56, 3.998, 22.014], [4.09, 7.498, 23.402], [2.795, 2.252, 23.777], [4.053, 5.515, 19.943], [5.237, 9.248, 23.827], [6.891, 5.895, 20.062], [10.09, 9.252, 16.007], [8.09, 4.0, 21.824], [6.801, 2.175, 20.25], [6.677, 5.748, 22.305], [1.426, 2.251, 22.302], [1.768, 2.293, 20.183], [1.606, 5.803, 20.112], [3.698, 6.251, 14.62], [1.427, 9.25, 22.3], [10.226, 4.558, 16.315], [10.488, 2.248, 23.828], [2.832, 0.606, 19.657], [4.773, 0.092, 19.128], [2.796, 9.253, 23.774], [2.794, 5.754, 23.776], [4.09, 0.498, 23.404], [8.374, 4.048, 19.706], [7.345, 0.509, 18.272], [2.538, 4.108, 19.408], [2.137, 9.244, 20.159], [7.993, 0.806, 14.819], [1.285, 3.89, 17.712], [6.14, 9.247, 18.313], [2.84, 7.5, 21.817], [1.966, 0.396, 17.861], [5.235, 5.748, 23.827], [3.809, 2.451, 18.725], [8.045, 5.751, 23.781], [9.388, 2.293, 19.764], [5.758, 1.887, 18.627], [0.31, 4.001, 22.015], [7.016, 9.135, 20.164], [0.311, 7.5, 22.014], [10.489, 9.25, 23.827], [9.341, 7.5, 23.407], [5.319, 1.149, 14.195], [9.42, 5.732, 19.73], [5.421, 5.729, 18.61], [9.642, 9.271, 19.761], [1.777, 2.093, 16.759], [4.089, 3.997, 23.405], [8.091, 0.5, 21.823], [7.734, 7.743, 15.176], [8.047, 2.252, 23.782], [8.092, 7.499, 21.823], [4.106, 4.602, 15.636], [2.172, 7.639, 17.827], [6.678, 2.25, 22.307], [6.284, 2.347, 16.523], [5.7, 10.046, 16.453], [8.745, 3.96, 17.658], [2.84, 0.5, 21.818], [5.562, 0.5, 22.015], [9.343, 0.498, 23.406], [0.312, 0.5, 22.011], [1.426, 5.751, 22.301], [2.827, 7.377, 19.603], [5.237, 2.249, 23.832], [6.678, 9.249, 22.304], [8.615, 0.489, 19.843], [5.564, 7.499, 22.014], [9.34, 3.999, 23.409], [8.046, 9.252, 23.78], [8.618, 7.545, 19.816], [2.838, 4.0, 21.821], [10.488, 5.75, 23.83], [8.959, 7.929, 16.35], [6.951, 6.02, 14.264], [1.678, 0.532, 15.34], [6.009, 5.268, 16.382], [7.253, 3.923, 16.67], [5.7, 2.546, 13.165], [4.866, 7.689, 18.598], [5.512, 4.026, 14.031], [5.232, 7.474, 12.914], [9.963, 6.519, 16.637], [1.135, 0.068, 12.58], [2.813, 0.958, 13.627], [10.105, 0.845, 14.543], [10.462, 2.397, 16.038], [8.256, 4.388, 15.279], [3.136, 8.841, 14.276], [6.464, 0.781, 15.534], [7.886, 8.006, 17.882], [1.041, 2.416, 13.388], [6.482, 3.893, 18.454], [7.066, 2.47, 12.101], [1.781, 9.039, 16.344]]}, "structure_after_r2SCAN": {"cell_angstrom": [10.5, 10.5, 29.0], "elements": "O O O O O O O O O Si O O Si Si O Si Si Si O O O O O O O Si O O O O O Si O O O O O O O O O O Si Si Si O Si O O O Si O O O Si Si O O Si Si Si O Si O Si Si O O Si O Si Si O Hf O O O O O O O Hf Hf O O O Hf Hf O Hf O O O Hf Hf O Hf O O O Hf O O O O O O Hf O O O O Hf O O Hf O Hf Hf O O O O Hf O Hf O O O O O Hf O Hf Hf O Hf Hf O Hf O Hf O O Ge Dy O O Ge Ge O O O O O Dy Dy O O O Ge O O O O Dy", "tags": "1001000100101011101011011101100011011110001100100000001011101111101100002221211212211121211222111111121212112122211111221221121112222212212221221111111111111111111111", "positions_angstrom": [[2.612, 1.781, 10.274], [7.977, 2.748, 6.795], [0.426, 9.484, 7.378], [3.186, 2.811, 15.348], [2.584, 2.646, 5.668], [4.185, 0.449, 6.129], [9.515, 9.741, 5.191], [1.816, 5.865, 9.882], [2.039, 4.202, 7.694], [7.746, 1.691, 7.991], [9.501, 9.43, 11.972], [6.371, 1.012, 7.534], [2.051, 0.595, 9.302], [0.568, 9.525, 5.751], [9.948, 4.133, 11.952], [5.26, 4.93, 9.529], [1.696, 6.081, 11.488], [9.56, 9.828, 8.165], [4.939, 0.733, 9.942], [1.297, 8.131, 5.254], [8.687, 5.879, 10.101], [2.923, 9.74, 9.387], [8.597, 4.931, 5.554], [8.174, 5.929, 12.596], [7.677, 2.223, 9.533], [4.188, 2.07, 10.492], [0.085, 3.268, 6.166], [7.269, 7.991, 11.203], [5.557, 5.968, 10.758], [8.351, 9.051, 7.41], [9.152, 0.88, 7.995], [5.559, 10.349, 6.787], [4.291, 2.194, 12.117], [0.168, 6.585, 11.715], [2.138, 6.81, 7.43], [0.591, 0.216, 9.884], [9.193, 9.1, 9.577], [9.48, 1.422, 11.494], [1.97, 4.642, 12.198], [9.245, 4.48, 8.138], [2.243, 1.184, 7.82], [7.773, 6.522, 7.505], [9.34, 5.617, 11.589], [3.628, 7.433, 13.509], [9.147, 3.828, 6.629], [1.614, 5.299, 5.371], [0.719, 3.92, 12.993], [8.038, 7.598, 5.168], [1.598, 0.23, 5.418], [6.657, 4.666, 8.765], [1.607, 3.85, 6.176], [4.051, 5.562, 8.688], [10.165, 6.702, 6.534], [6.602, 9.758, 5.647], [7.928, 1.569, 10.998], [1.216, 6.734, 6.094], [0.536, 4.718, 14.391], [3.834, 4.852, 17.48], [4.536, 9.706, 9.459], [2.69, 1.112, 6.251], [5.741, 7.477, 11.325], [2.756, 7.117, 12.153], [8.29, 9.187, 10.916], [4.875, 8.568, 10.525], [0.019, 0.13, 11.447], [8.066, 5.465, 8.685], [4.765, 3.445, 9.948], [7.375, 0.037, 10.911], [8.619, 6.443, 6.132], [5.19, 9.317, 8.019], [2.451, 5.576, 8.442], [8.099, 9.102, 5.798], [5.696, 4.016, 21.879], [4.226, 7.516, 23.267], [2.931, 2.269, 23.642], [4.179, 5.503, 19.832], [5.373, 9.266, 23.692], [7.009, 5.905, 19.932], [10.135, 9.259, 15.866], [8.226, 4.017, 21.689], [6.909, 2.17, 20.111], [6.813, 5.766, 22.17], [1.562, 2.269, 22.167], [1.884, 2.306, 20.038], [1.73, 5.809, 19.977], [3.699, 6.176, 14.552], [1.563, 9.268, 22.164], [10.302, 4.547, 16.222], [10.624, 2.266, 23.693], [2.94, 0.607, 19.532], [4.879, 0.092, 19.025], [2.932, 9.271, 23.639], [2.93, 5.772, 23.641], [4.226, 0.516, 23.269], [8.481, 4.062, 19.578], [7.42, 0.515, 18.111], [2.651, 4.123, 19.276], [2.25, 9.25, 20.032], [8.018, 0.784, 14.713], [1.365, 3.91, 17.56], [6.218, 9.243, 18.2], [2.976, 7.518, 21.682], [2.047, 0.358, 17.753], [5.371, 5.765, 23.692], [3.889, 2.425, 18.561], [8.18, 5.769, 23.646], [9.485, 2.302, 19.614], [5.849, 1.885, 18.497], [0.446, 4.018, 21.88], [7.132, 9.161, 20.025], [0.447, 7.518, 21.879], [10.624, 9.268, 23.692], [9.477, 7.517, 23.272], [5.343, 1.121, 14.101], [9.526, 5.747, 19.563], [5.531, 5.735, 18.51], [9.737, 9.298, 19.59], [1.829, 2.063, 16.684], [4.225, 4.015, 23.27], [8.226, 0.518, 21.688], [7.76, 7.77, 15.056], [8.182, 2.269, 23.647], [8.228, 7.516, 21.688], [4.151, 4.548, 15.567], [2.253, 7.619, 17.713], [6.814, 2.268, 22.172], [6.322, 2.349, 16.391], [5.724, 10.031, 16.354], [8.815, 3.95, 17.526], [2.976, 0.518, 21.683], [5.698, 0.518, 21.88], [9.479, 0.516, 23.271], [0.447, 0.518, 21.876], [1.561, 5.769, 22.166], [2.947, 7.391, 19.473], [5.373, 2.266, 23.697], [6.814, 9.267, 22.169], [8.694, 0.508, 19.694], [5.7, 7.516, 21.879], [9.476, 4.017, 23.274], [8.182, 9.27, 23.645], [8.732, 7.564, 19.68], [2.974, 4.018, 21.686], [10.623, 5.768, 23.694], [9.005, 7.931, 16.212], [6.956, 6.025, 14.212], [1.725, 0.532, 15.264], [6.058, 5.263, 16.292], [7.311, 3.916, 16.554], [5.734, 2.538, 13.116], [4.946, 7.689, 18.489], [5.546, 4.015, 13.972], [5.235, 7.447, 12.895], [10.006, 6.518, 16.473], [1.173, 0.029, 12.521], [2.813, 1.026, 13.55], [10.135, 0.792, 14.508], [10.506, 2.37, 15.96], [8.285, 4.381, 15.154], [3.147, 8.768, 14.26], [6.496, 0.758, 15.436], [7.958, 8.003, 17.749], [1.049, 2.387, 13.302], [6.57, 3.887, 18.339], [7.103, 2.475, 12.063], [1.83, 9.02, 16.229]]}, "notes_on_the_results": {"known_limit": "Where our DFT code holds a lanthanide's 4f shell in the core, it uses pslibrary's PAW files with an added f projector. That projector was set by agreement with VASP, so a repeat in VASP isn't wholly independent. "}, "run_times": ["melt and quench of 2 cells with the learned potential PET-MAD, 64 runs (166 atoms): 1,964 to 5,375 s each on 4 vCPUs (AMD EPYC, Intel Xeon).", "r²SCAN relaxation in our DFT code, 128 runs (166 atoms): 105 to 1,311 s each on 16 vCPUs (AMD EPYC, Intel Xeon).", "HSE06 single point in our DFT code, 4 runs (166 atoms): 472 to 553 s each on 16 vCPUs (AMD EPYC)."]}